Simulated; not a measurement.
{"formula": "MnAl6Si4O19", "space_group": "P2_1/m", "property": "relaxed structure and formation energy", "method": {"name": "r²SCAN+U (U = 1.7 eV on Mn)", "program": "dft", "known_error": "On oxides and halides with a U in our tests, it missed measured formation enthalpies by 0.03 eV per atom and volumes by 1% on average. Its competing phases and elements may have used any of our builds. Put on one zero, their energies agreed within 0.13 meV per atom in nine of ten, but about one magnetic run in fifty ended in another state."}, "notes": ["A learned potential took the relaxation's first steps, and DFT finished it. No distortion of lower symmetry was looked for, except any that an order of spins or orbitals brings, so the crystal may be unstable against one.", "The hull is built from a list of measured and predicted phases of these elements, in the same method. Most of those were relaxed by a learned potential and then loosely by DFT, which in a few left the potential's cell as it was.", "The energies of the metals with a U, and of O₂, F₂ and Cl₂, each have a shift that is fitted to measured formation enthalpies.", "A label such as Al1 counts that element's sites, in the structure's order.", "Our list of phases has no other structure of this formula, so none was compared.", "In our tests on oxides, the gap in r²SCAN with a U missed measured ones by 0.5 eV on average, and was about as often too wide as too narrow.", "r²SCAN+U can choose the wrong magnetic order, or give one to a crystal that really has none."], "values": {"formation_energy_eV_per_atom": -3.061, "energy_above_hull_meV_per_atom": 74, "band_gap_eV": 1.67, "gap_is_direct": true, "least_direct_gap_eV": 1.67, "density_g_per_cm3": 3.47, "volume_Å3_per_atom": 10.09, "magnetic_order": "antiferromagnetic", "kind_of_order_is_decided_in_this_method": true, "net_moment_μB_per_formula_unit": 0.0, "dimensions_of_bonding": 3, "is_polar": false, "nearest_neighbours_Å": {"Si–O": 1.59, "Al–O": 1.7, "Mn–O": 1.79}, "neighbours": {"Mn": "6 O (5 at 1.79 to 2.00 and 1 at 2.24 Å) [MnO₆ octahedron, uneven bonds, angles 74 to 100°]", "Al1 and Al2": "4 O at 1.70 to 1.78 Å [AlO₄ tetrahedron, angles 101 to 115°]", "Al3 and Al4": "6 O at 1.81 to 2.02 Å [AlO₆ octahedron, uneven bonds, angles 78 to 105°]", "Si1, Si3 and Si4": "4 O at 1.59 to 1.67 Å [SiO₄ tetrahedron, angles 106 to 117°]", "Si2": "5 O at 1.66 to 1.85 Å [SiO₅ trigonal bipyramid]", "O1": "3 Al (1 at 1.78 and 2 at 1.92 Å) and 1 Mn at 2.24 Å", "O2": "1 Si at 1.63 Å and 1 Mn at 1.79 Å (Si–O–Mn 134°)", "O3 and O4": "3 Al at 1.70 to 1.84 Å", "O5": "1 Si at 1.59 Å and 1 Al at 1.72 Å (Si–O–Al 177°)", "O6 and O7": "2 Al at 1.81 to 1.87 Å and 1 Si at 1.66 to 1.85 Å", "O8, O9 and O11": "1 Si at 1.59 to 1.64 Å and 2 Al at 1.87 to 2.02 Å", "O10": "2 Si at 1.60 and 1.70 Å (124° apart)", "O12 and O14": "1 Si at 1.67 to 1.73 Å, 1 Al at 1.86 to 1.94 Å and 1 Mn at 1.92 to 2.00 Å", "O13": "1 Si at 1.64 Å and 2 Al at 1.77 and 2.00 Å", "O15": "1 Si at 1.64 Å and 2 Al at 1.77 and 1.95 Å"}, "shortest_distances_of_other_pairs_Å": {"Al–Al": 2.74, "Al–Si": 2.8, "Si–Si": 2.92, "Mn–Al": 3.08, "Mn–Si": 3.15}, "lowest_mixture_of_other_formulas": [{"formula": "Al2SiO5", "space_group": "P-1", "share_of_atoms": 0.8, "formation_energy_eV_per_atom": -3.299, "structure_is_from": "the Materials Project"}, {"formula": "MnO2", "space_group": "P4_2/mnm", "share_of_atoms": 0.1, "formation_energy_eV_per_atom": -1.836, "structure_is_from": "the Materials Project"}, {"formula": "SiO2", "space_group": "P3_221", "share_of_atoms": 0.1, "formation_energy_eV_per_atom": -3.12, "structure_is_from": "the Materials Project"}], "energy_above_that_mixture_meV_per_atom": 74}, "structure": {"cell": {"a": 9.504, "b": 5.684, "c": 11.779, "beta": 107.89}, "sites": [["Mn", "2e", 0.1359, 0.25, 0.374], ["Al", "2e", 0.1785, 0.25, 0.0955], ["Al", "2e", 0.4083, 0.25, 0.865], ["Al", "4f", 0.0922, 0.0025, 0.8338], ["Al", "4f", 0.4341, 0.0085, 0.3076], ["Si", "2e", 0.6042, 0.25, 0.1509], ["Si", "2e", 0.6717, 0.25, 0.5335], ["Si", "2e", 0.8238, 0.25, 0.9059], ["Si", "2e", 0.9919, 0.25, 0.5822], ["O", "2e", 0.0454, 0.25, 0.1744], ["O", "2e", 0.1265, 0.25, 0.5232], ["O", "2e", 0.2179, 0.25, 0.845], ["O", "2e", 0.3399, 0.25, 0.2098], ["O", "2e", 0.5137, 0.25, 0.0124], ["O", "2e", 0.5172, 0.25, 0.5987], ["O", "2e", 0.5497, 0.25, 0.398], ["O", "2e", 0.6673, 0.25, 0.8052], ["O", "2e", 0.7812, 0.25, 0.1659], ["O", "2e", 0.8276, 0.25, 0.4914], ["O", "2e", 0.9632, 0.25, 0.8536], ["O", "4f", 0.0108, 0.012, 0.6683], ["O", "4f", 0.1586, 0.5134, 0.0118], ["O", "4f", 0.2836, 0.0115, 0.3878], ["O", "4f", 0.4293, 0.5066, 0.7868]], "relaxed_in": "r²SCAN+U (U = 1.7 eV on Mn)", "before_relaxation": {"source": "a calculated one from the Alexandria database", "space_group": "P2_1/m", "cell": {"a": 9.619, "b": 5.751, "c": 11.941, "beta": 107.95}, "sites": [["Mn", "2e", 0.1369, 0.25, 0.3745], ["Al", "2e", 0.178, 0.25, 0.0958], ["Al", "2e", 0.4081, 0.25, 0.8654], ["Al", "4f", 0.093, 0.0024, 0.8349], ["Al", "4f", 0.434, 0.0087, 0.3071], ["Si", "2e", 0.6034, 0.25, 0.1496], ["Si", "2e", 0.6708, 0.25, 0.5327], ["Si", "2e", 0.8239, 0.25, 0.9057], ["Si", "2e", 0.9908, 0.25, 0.5835], ["O", "2e", 0.0427, 0.25, 0.1717], ["O", "2e", 0.1252, 0.25, 0.5254], ["O", "2e", 0.2181, 0.25, 0.8457], ["O", "2e", 0.3386, 0.25, 0.211], ["O", "2e", 0.5131, 0.25, 0.012], ["O", "2e", 0.5157, 0.25, 0.5993], ["O", "2e", 0.5496, 0.25, 0.3974], ["O", "2e", 0.668, 0.25, 0.8045], ["O", "2e", 0.7805, 0.25, 0.1653], ["O", "2e", 0.8271, 0.25, 0.4922], ["O", "2e", 0.9651, 0.25, 0.856], ["O", "4f", 0.0106, 0.0138, 0.6701], ["O", "4f", 0.1605, 0.5131, 0.0129], ["O", "4f", 0.2869, 0.0091, 0.3891], ["O", "4f", 0.4303, 0.5069, 0.7882]]}}, "notes_on_the_results": {"notes": ["Through its 6 O, Mn shares edges with 2 Al, and corners with 3 Al and 5 Si. Through its 4 to 6 O, each Al shares edges with 0 to 1 Mn, 0 to 2 Al and 0 to 1 Si, and corners with 0 to 1 Mn, 2 to 6 Al (Al–O–Al 119 to 130°) and 2 to 4 Si. Through its 4 to 5 O, each Si shares edges with 0 to 2 Al, and corners with 0 to 3 Mn, 2 to 8 Al and 0 to 1 Si (Si–O–Si 124°).", "The formation energy is relative to Mn's fitted energy, fcc Al, diamond Si and O₂'s fitted energy.", "The relaxed crystal is itself among the listed phases, one from the Materials Project, and the Materials Project or the COD lists a sample in its space group.", "Occupations of the d shells' natural orbitals, out of 1 for each spin, with U = 1.7 eV on Mn: Mn, majority 0.99 × 3, 0.51, 0.48 and minority 0.29, 0.28, 0.14, 0.12, 0.10.", "The band gap is direct, at Γ. The valence bands are as high at a point near k = (0.29, 0.21, −0.39), to within 0.01 eV. Here k is in the reciprocal axes of the conventional cell."]}, "run_times": {"relaxation_and_ground_state": ["The learned potential PET-OMat, first guess at the structure, which DFT may not use (60 atoms): 13 s on 4 vCPUs (Intel Xeon).", "r²SCAN+U single point, 15 runs: from 10 s (60 atoms, 18 k-points, light settings) to 64 s (60 atoms, 72 k-points, spin-polarised) on 16 vCPUs, summing to 6.6 min.", "r²SCAN+U relaxation (60 atoms, 36 k-points, spin-polarised, 7 steps): 41 s on 16 vCPUs (AMD EPYC).", "r²SCAN+U single point with band energies, 2 runs (60 atoms, 72 k-points, spin-polarised): 75 s (bands at 20 k-points) and 1.8 min (bands at 56 k-points) on 16 vCPUs (AMD EPYC).", "Together these used 2.8 vCPU-hours."]}}